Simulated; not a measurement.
{"formula": "Sr2MnMoO6", "space_group": "I4/m", "property": "dielectric response", "method": {"name": "r²SCAN+U (U = 1.7 eV on Mn and 2.7 eV on Mo) finite displacements for the vibrations and the Born charges, by forces and Berry phases, and HSE06 perturbation theory for the electronic permittivity, at 0 K, in its magnetic order and averaged over that order's domains", "program": "dft", "known_error": "In our tests of this method on magnetic insulators in which HSE06 gave a value, most of them with a U, the electronic permittivity was typically 5% from the measured one (12 crystals, whose mean errors reached 10%), and the static one typically 7% (15, many measured at room temperature, whose mean errors reached 21%), but no tested crystal had a moment on a 4d or 5d metal."}, "notes": ["Perturbation theory here doesn't take r²SCAN with spin, so the electronic permittivity is HSE06's, on the same structure.", "The indices and the reflectance, at normal incidence, hold well below the gap and above the vibrations, and the polarisability is by Clausius and Mossotti's relation. A single permittivity is a mean over directions, and the single index and the reflectance follow from the mean electronic permittivity. The principal indices are listed lowest first, and the birefringence is their spread.", "Tensors have x along a and y in the plane of a and b, and a Born tensor is that of the atom at its site's listed position, with a row for each direction of the field. An element's sites are numbered in the structure's order.", "The listed frequencies are harmonic, at Γ and transverse, with each degenerate set given once. Stability away from Γ wasn't calculated.", "The remaining notes are on the crystal's structure and ground state.", "The gap in r²SCAN+U may be too narrow, but a U on Mo or W can also open a gap in a crystal that is really a metal.", "r²SCAN+U can choose the wrong magnetic order, or give one to a crystal that really has none."], "caution": "Some of these results are doubtful; see the notes after them.", "values": {"static_permittivity": 36.0, "electronic_permittivity": 5.54, "ionic_permittivity": 30.4, "refractive_index": 2.35, "principal_refractive_indices": [2.159, 2.447, 2.447], "birefringence": 0.288, "reflectance_below_the_gap": 0.163, "electronic_polarisability_Å3_per_formula_unit": 17.8, "static_permittivity_tensor": [[41.8, 0, 0], [0, 41.8, 0], [0, 0, 24.3]], "electronic_permittivity_tensor": [[5.99, 0, 0], [0, 5.99, 0], [0, 0, 4.66]], "born_charges_e": [{"site": "Sr", "mean": 2.55, "tensor": [[2.43, -0.02, 0], [0.02, 2.43, 0], [0, 0, 2.77]]}, {"site": "Mn", "mean": 4.45, "tensor": [[4.96, -0.02, 0], [0.02, 4.96, 0], [0, 0, 3.42]]}, {"site": "Mo", "mean": 6.81, "tensor": [[6.68, -1.73, 0], [1.73, 6.68, 0], [0, 0, 7.07]]}, {"site": "O1", "mean": -2.76, "tensor": [[-1.91, -0.02, 0], [0.02, -1.91, 0], [0, 0, -4.46]]}, {"site": "O2", "mean": -2.71, "tensor": [[-3.52, -1.21, 0], [-2.13, -2.83, 0], [0, 0, -1.78]]}], "infrared_active_frequencies_cm-1": [143, 162, 176, 232, 297, 338, 371, 557, 602], "permittivity_that_each_adds": [11.7, 2.05, 7.91, 2.76, 1.88, 1.11, 0.67, 1.75, 0.62], "other_optical_frequencies_cm-1": [70, 139, 144, 222, 282, 393, 418, 533, 546, 754], "highest_polar_longitudinal_frequency_cm-1": 778}, "structure": {"cell": {"a": 5.489, "c": 8.206}, "sites": [["Sr", "4d", 0, 0.5, 0.25], ["Mn", "2a", 0, 0, 0], ["Mo", "2b", 0, 0, 0.5], ["O", "4e", 0, 0, 0.2695], ["O", "8h", 0.2008, 0.2904, 0]], "relaxed_in": "r²SCAN+U (U = 1.7 eV on Mn and 2.7 eV on Mo)", "starting_structure": "a calculated one from the Materials Project"}, "ground_state": {"method": "r²SCAN+U", "program": "dft", "energy_above_hull_meV_per_atom": 21, "magnetic_order": "antiferromagnetic"}, "notes_on_the_results": {"notes": ["Of the 30.4 that the ions add to the mean permittivity, 11.7 comes from the vibration at 143 cm⁻¹ (kinetic energy 48% Sr and 44% O), 7.91 from that at 176 cm⁻¹ (53% O, 26% Mo, 11% Mn and 10% Sr) and 2.76 from that at 232 cm⁻¹ (77% Mn and 21% O). The polar vibrations' mean frequency, weighted by what each adds and taken over inverse squares, is 175 cm⁻¹.", "The lowest optical vibration's kinetic energy is 99% O, and the highest one's 100% O.", "Where the gap without exact exchange is narrow or closed, as it is here, HSE06's electronic permittivity can be far off.", "Whether it has a gap depends on its magnetic state, since it is a metal in at least one other that was tried.", "The structure's symmetry forbids piezoelectricity.", "For comparison, the crystal was relaxed again and calculated wholly in PBEsol, with a U of 3.9 eV on Mn and 4.38 eV on Mo. Its volume there is 1.1% smaller. Its gap on the k-mesh is then 0.67 eV. That gives a mean electronic permittivity of 8.30 and a static one of 36.3, with the lowest vibration at 64 cm⁻¹. That relaxation, and any run in PBEsol with phonons or Berry phases, count in this record's times, but not in its values.", "The remaining notes are on the crystal's structure and ground state.", "Started from a learned potential's guess instead, DFT relaxes the crystal into another form, with space group I4/m and 12.82 Å³ per atom, which is 17 meV per atom lower.", "The crystal lies 21 meV per atom above another structure of this formula, a measured one (COD 1532956) in space group P2_1/c."]}, "run_times": {"this_property": ["r²SCAN+U finite-difference Γ-point phonons with their ground state (20 atoms, 96 k-points, spin-polarised): 51 min on 16 vCPUs (AMD EPYC).", "r²SCAN+U single point with Berry-phase polarisation, 31 runs (20 atoms, 245 k-points, spin-polarised): 3.6 to 8.1 min each on 16 vCPUs (AMD EPYC), summing to 2.8 h.", "HSE06 single point (20 atoms, 36 k-points, spin-polarised): 28 min on 16 vCPUs (AMD EPYC).", "HSE06 DFPT permittivity and Born charges with their ground state (20 atoms, 36 k-points, spin-polarised): 66 min on 32 vCPUs (AMD EPYC).", "PBEsol+U single point, 4 runs (20 atoms, spin-polarised): from 11 s to 18 s (both of those: 36 k-points) on 4 vCPUs (AMD EPYC), summing to 54 s.", "PBEsol+U single point (20 atoms, 192 k-points, spin-polarised): 17 s on 16 vCPUs (AMD EPYC).", "PBEsol+U search for the lowest filling of the orbitals, 2 runs (20 atoms, 12 k-points, spin-polarised, light settings): 11 to 34 s each on 4 vCPUs (AMD EPYC).", "PBEsol+U relaxation, 2 runs (20 atoms, spin-polarised): 28 s (150 k-points, 2 steps) and 33 s (80 k-points, 9 steps) on 16 vCPUs (AMD EPYC).", "PBEsol+U single point with band energies, 2 runs (20 atoms, 150 k-points, spin-polarised): 28 s (bands at 67 k-points) and 61 s (bands at 276 k-points) on 16 vCPUs (AMD EPYC).", "PBEsol+U DFPT Γ-point phonons, permittivity and Born charges with their ground state (20 atoms, 150 k-points, 600-point k-mesh for the field's response in a reduced basis, spin-polarised): 33 min on 32 vCPUs (Intel Xeon).", "Together these used 119 vCPU-hours."]}}